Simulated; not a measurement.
{"formula": "Nb3Sb2Te5", "space_group": "I-43m", "property": "Seebeck coefficient against doping and temperature", "of": {"carriers": "holes"}, "method": {"name": "Boltzmann equation at a constant relaxation time, on r²SCAN's bands with spin–orbit coupling", "program": "The DFT code and BoltzTraP2 26.3.1", "known_error": "In our tests on 18 doped crystals with gaps under 1 eV in r²SCAN, it missed 76 measured coefficients by 24 μV/K in the median, and nine in ten by under 100."}, "notes": ["BoltzTraP2 interpolated the bands from 66 k-points that symmetry leaves distinct, and misses further points near the edges by about 2 meV.", "Each mass is that of one parabolic band with as many holes and the same conductivity or Seebeck coefficient. Those are of the holes alone, and count the undoped crystal's own among them.", "While one sign of carrier conducts, the coefficient depends on how the relaxation time changes with energy, and not on its length. The second set of values has scattering in proportion to the density of states, which in doped crystals missed measurements by more, nearly always falling short, and sometimes had the wrong sign.", "The highest power factor is sought among the dopings of 10¹⁷ to 10²¹ per cm³ that give the coefficient the carriers' own sign, and leave the Fermi level within 0.5 eV of the gap.", "Doping only moves the Fermi level in the static crystal's bands, which is crude at 10²¹ per cm³. Phonon drag and polarons are left out, and whether the crystal can be so doped or so heated isn't calculated."], "caution": "Some of these results are doubtful; see the notes after them.", "structure": {"cell": {"a": 9.892}, "sites": [["Nb", "12e", 0.3429, 0, 0], ["Sb", "8c", 0.1659, 0.1659, 0.1659], ["Te", "8c", 0.3368, 0.3368, 0.3368], ["Te", "12d", 0.25, 0.5, 0]], "relaxed_in": "r²SCAN", "starting_structure": "a calculated one from the Materials Project"}, "values": {"net_doping_per_cm3": [1e+18, 1e+19, 1e+20, 1e+21], "seebeck_coefficient_microvolt_per_K": {"300 K": [648, 450, 251, 79], "600 K": [716, 519, 321, 132], "900 K": [305, 537, 357, 162]}, "seebeck_coefficient_with_scattering_by_density_of_states_microvolt_per_K": {"300 K": [625, 426, 227, 39], "600 K": [671, 476, 278, 81], "900 K": [58, 474, 311, 113]}, "conductivity_over_relaxation_time_1e18_per_ohm_m_s": {"300 K": [0.016, 0.16, 1.7, 18], "600 K": [0.017, 0.17, 1.7, 16], "900 K": [0.037, 0.15, 1.5, 13]}, "undoped_seebeck_coefficient_microvolt_per_K": {"600 K": -46, "900 K": 70}, "undoped_seebeck_coefficient_with_scattering_by_density_of_states_microvolt_per_K": {"600 K": -450, "900 K": -164}, "undoped_conductivity_over_relaxation_time_1e18_per_ohm_m_s": {"600 K": 0.00086, "900 K": 0.033}, "undoped_carriers_of_each_sign_per_cm3": {"600 K": 2.4e+16, "900 K": 1.2e+18}, "fermi_level_below_the_valence_band_top_eV": {"300 K": [-0.13, -0.07, -0.01, 0.12], "600 K": [-0.31, -0.19, -0.07, 0.09], "900 K": [-0.47, -0.34, -0.16, 0.05]}, "conductivity_mass_in_electron_masses": {"300 K": [1.7, 1.7, 1.7, 1.5], "600 K": [1.7, 1.7, 1.7, 1.7], "900 K": [1.9, 1.9, 1.9, 2.1]}, "seebeck_mass_in_electron_masses": {"300 K": [3.3, 3.3, 3.2, 2.7], "600 K": [2.8, 2.8, 2.8, 2.5], "900 K": [2.5, 2.5, 2.5, 2.3]}, "highest_power_factor_over_relaxation_time_1e10_W_per_m_K2_s": {"300 K": 13, "600 K": 30, "900 K": 36}, "doping_at_that_power_factor_per_cm3": {"300 K": 4e+20, "600 K": 7e+20, "900 K": 8e+20}, "seebeck_coefficient_at_that_power_factor_microvolt_per_K": {"300 K": 145, "600 K": 164, "900 K": 181}, "gap_of_these_bands_eV": 0.97}, "ground_state": {"method": "r²SCAN", "program": "dft", "energy_above_hull_meV_per_atom": 6, "magnetic_order": "none"}, "notes_on_the_results": {"notes": ["The undoped crystal's own electrons and holes change the coefficient by 10 μV/K or more up to 10¹⁹ per cm³ at 900 K, and the second set's often at heavier doping and lower temperature too. Those values hang on the gap, and on giving electrons and holes the same relaxation time. r²SCAN usually makes a gap too narrow. HSE06 gives these bands a gap of 1.17 eV.", "The bands have a gap of 0.97 eV, against a gap of 1.05 eV without spin–orbit coupling.", "Within 0.3 eV of their top, the valence bands have maxima at H (one valley, shared by 2 bands), at a point near k = (0.83, 0.17, 0) (one valley, in one spin–orbit branch, 0.17 eV lower) and at H (one valley, 0.29 eV lower). Here k is in the reciprocal axes of the conventional cell. Valleys with a barrier of under 15 meV between them count as one. Where the coupling parts the spins, a valley that is named for a point may lie beside it.", "The undoped values hang on the gap, and the coefficient above all on the assumption that electrons and holes have the same relaxation time. At 900 K the two sets disagree even in its sign, so the bands alone don't settle it. At 600 K they hold only for a perfect crystal, since a real one's defects can outnumber so few carriers. At 300 K the gap is too wide for the sums to give them.", "The remaining notes are on the crystal's structure and ground state.", "Without spin–orbit coupling, a narrow gap in r²SCAN of a compound of Sb, Te, Hg or Tl can be too wide as well as too narrow."]}, "run_times": {"this_property": ["r²SCAN+SOC single point with band energies, 3 runs (20 atoms, 3×3×3 k-mesh): from 31 s (bands at 10 k-points) to 2.5 min (bands at 65 k-points) on 16 vCPUs (AMD EPYC), summing to 4.0 min.", "BoltzTraP2, band interpolation and Boltzmann transport (20 atoms, 46 bands, 66 irreducible k-points): 8 s on 4 vCPUs (AMD EPYC).", "BoltzTraP2, band interpolation and search for valleys (20 atoms, 46 bands, 66 irreducible k-points): 3 s on 4 vCPUs (AMD EPYC).", "Together these used 65 vCPU-minutes."]}}